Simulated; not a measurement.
{"formula": "Hf4TiCu", "space_group": "P4/mmm", "property": "magnetic ground state among collinear orders", "method": {"name": "r²SCAN", "program": "dft", "known_error": "On metals with no moment on V to Ni or in an f shell in our tests, it told rightly whether a magnet has a net moment or is an antiferromagnet in 4 of 7, gave moments to 7 of 18 that have no magnetic order, and made weak magnets' moments several times too large. Its competing phases and elements may have used any of our builds. Put on one zero, their energies agreed within 0.13 meV per atom in nine of ten, but about one magnetic run in fifty ended in another state."}, "notes": ["The moments are spins alone, and a site's is that within a sphere whose radius is about 0.4 of its atom's shortest bond.", "A label such as Hf1 counts that element's sites, in the structure's order.", "The values with spin–orbit coupling rest on a further run, with no atom moved and the spins started along c. All the others leave it out.", "r²SCAN can give a metal moments that are too large, or that the real one lacks, and can choose the wrong order."], "caution": "Some of these results are doubtful; see the notes after them.", "structure": {"cell": {"a": 3.162, "c": 11.885}, "sites": [["Hf", "2g", 0, 0, 0.3546], ["Hf", "2h", 0.5, 0.5, 0.1751], ["Ti", "1a", 0, 0, 0], ["Cu", "1d", 0.5, 0.5, 0.5]], "relaxed_in": "r²SCAN", "starting_structure": "a calculated one from the Alexandria database"}, "values": {"magnetic_order": "antiferromagnetic", "kind_of_order_is_decided_in_this_method": true, "net_moment_μB_per_formula_unit": 0.0, "site_moments_μB": {"Hf1": [0.05, -0.05], "Ti": [1.16, -1.16]}, "with_spin_orbit": {"sizes_of_spin_moments_μB": {"Ti": 1.12}}, "without_it_on_the_same_k_points": {"sizes_of_spin_moments_μB": {"Ti": 1.14}}, "list_of_orders": [{"order": "the ground state's order (spins opposed in all of the Ti–Ti pairs at 3.13 Å)", "energy_meV_per_magnetic_atom": -59}, {"order": "spins opposed in half of the Ti–Ti pairs at 3.13 Å (0.8 μB on Ti)", "energy_meV_per_magnetic_atom": -22}, {"order": "no moments", "energy_meV_per_magnetic_atom": 0}]}, "ground_state": {"method": "r²SCAN", "program": "dft", "energy_above_hull_meV_per_atom": 62}, "notes_on_the_results": {"notes": ["By their coarse meshes of k-points, the list's energies can be several meV off.", "Spins are opposed in all of the Ti–Ti pairs at 3.16 Å and in none at 4.47 Å. The spins form alternating (110) layers, 2.2 Å apart.", "This is the lowest state found from ten collinear starts. The list's distances and energies, per Ti, are from rougher runs with fewer k-points, on the structure relaxed from parallel spins. With the two compared states relaxed and with the full k-points, this state lies 66 meV per Ti below the state without moments."]}}